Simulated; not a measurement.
{"formula": "Li2Be2S3", "space_group": "C2/c", "property": "refractive index and optical absorption", "method": {"name": "r²SCAN by independent particles, moved to HSE06's gap, without excitons, local fields, phonons or spin–orbit coupling", "program": "dft", "known_error": "In our tests on 54 crystals with direct gaps over 1.2 eV, it missed the refractive index measured below the gap by 3% on average, while Abbe numbers were about a quarter too high, and absorption near the edge was often only half the measured."}, "notes": ["The remaining notes are on the crystal's structure and ground state.", "The gap in r²SCAN is typically 20 to 30% too narrow, by our tests."], "values": {"refractive_index_at_long_wavelengths": 2.14, "electronic_permittivity": 4.58, "refractive_index_at_589_nm": 2.2, "refractive_index_at_589_nm_by_polarisation": {"along c": 2.19, "along b": 2.19, "perpendicular to the bc plane": 2.21}, "birefringence_at_long_wavelengths": 0.016, "birefringence_at_589_nm": 0.018, "abbe_number": 29, "onset_of_direct_absorption_at_1_per_μm_eV": 5.35, "onset_above_band_gap_eV": 0.63, "onset_of_direct_absorption_at_10_per_μm_eV": 5.78, "direct_absorption_at_589_nm_per_μm": 0, "efficiency_of_an_ideal_solar_cell_0.5_μm_thick_by_direct_absorption_percent": 0.0}, "structure": {"cell": {"a": 13.329, "b": 11.431, "c": 6.094, "beta": 116.98}, "sites": [["Li", "4e", 0, 0.0707, 0.25], ["Li", "4e", 0, 0.779, 0.25], ["Li", "8f", 0.0984, 0.4166, 0.6527], ["Be", "8f", 0.1862, 0.2363, 0.266], ["Be", "8f", 0.2112, 0.079, 0.7926], ["S", "8f", 0.1164, 0.3853, 0.0589], ["S", "8f", 0.1375, 0.222, 0.5512], ["S", "8f", 0.1506, 0.076, 0.0657]], "relaxed_in": "r²SCAN", "starting_structure": "a calculated one from the Alexandria database"}, "ground_state": {"method": "r²SCAN", "program": "dft", "energy_above_hull_meV_per_atom": 52, "magnetic_order": "none"}, "notes_on_the_results": {"notes": ["Every transition is moved up by 0.47 eV, which makes the least direct gap 4.90 eV, as in HSE06. The band gap in HSE06 is 4.71 eV, and without phonons nothing is absorbed between the two.", "The transition across r²SCAN's least direct gap, at Γ, is forbidden or nearly so: its Kane energy 2|p|²/m is under 0.01 eV. The first transition at that point whose mean Kane energy is 1 eV or more lies 1.11 eV higher.", "Direct absorption that is under 1 per μm, but can still matter in a thick piece, begins at the least direct gap of 4.90 eV.", "Some polarisation reaches 1 per μm at 5.25 eV, and at 5.43 eV all of them do, a spread of 0.18 eV. The first polarisation lies at 41° from c and the last along b, 90° apart.", "Up to 12 eV, the mean ε₂, smoothed by 0.1 eV, has a peak of 14 at 7.8 eV.", "The onsets share the error of HSE06's gap. In our tests on crystals other than halides to which it gave 4 to 6 eV, HSE06 missed 14 measured band gaps by 0.4 eV on average, nearly always too narrow, and 28 edges of absorption by as much, either way."]}, "run_times": {"this_property": ["HSE06 single point with band energies (28 atoms, 18 k-points, bands at 5 k-points): 16 s on 16 vCPUs (AMD EPYC).", "r²SCAN single point with independent-particle optics (28 atoms, 45 k-points, 143 bands, k·p interpolation between the k-points): 86 s on 4 vCPUs (Intel Xeon).", "r²SCAN single point with independent-particle optics (28 atoms, 45 k-points, 1 k-point for the optics, 50 empty bands): 12 s on 16 vCPUs (Intel Xeon).", "Together these used 13 vCPU-minutes."]}}